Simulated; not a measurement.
{"formula": "Pr3RuCl3", "space_group": "Pnma", "property": "magnetic moments under pressure", "method": {"name": "r²SCAN+rVV10, from cells of slightly less and more volume with the shape and atoms relaxed, at 0 K", "program": "our DFT code", "known_error": "In our tests of r²SCAN on three strongly magnetic metals, the net moment's fall with pressure was within 12% of the measured one in two of them, but three times too small in YFe₂, and in 29 crystals whose d ln m/d ln V was 1 or more, another meta-GGA found no magnetic order in half, and typically differed by a factor of two in the rest; none of those tests used our PAW files with 4f in the core."}, "notes": ["The remaining notes are on the crystal's structure and ground state.", "Pr is calculated as trivalent, with its 4f electrons held in the core, so their moment and levels are left out. Its PAW file is pslibrary's, regenerated with an added f projector that was set by agreement with VASP.", "Without a U, r²SCAN+rVV10 can turn an insulating oxide or halide with moments into a metal.", "r²SCAN+rVV10 can give a metal moments that are too large, or that the real one lacks, and can choose the wrong order."], "caution": "Some of these results are doubtful; see the notes after them.", "values": {"log_moment_slope_with_log_volume": null, "hydrostatic_bulk_modulus_GPa": 44.4}, "structure": {"cell": {"a": 14.256, "b": 4.017, "c": 12.405}, "sites": [["Pr", "4c", 0.0906, 0.25, 0.1608], ["Pr", "4c", 0.0988, 0.25, 0.673], ["Pr", "4c", 0.3526, 0.25, 0.9129], ["Ru", "4c", 0.0145, 0.25, 0.4034], ["Cl", "4c", 0.0482, 0.25, 0.902], ["Cl", "4c", 0.2661, 0.25, 0.28], ["Cl", "4c", 0.283, 0.25, 0.5556]], "relaxed_in": "r²SCAN+rVV10", "starting_structure": "a measured one from the Crystallography Open Database"}, "ground_state": {"method": "r²SCAN+rVV10", "program": "our DFT code", "energy_above_hull_meV_per_atom": 0, "magnetic_order_without_4f_moments": "ferromagnetic", "kind_of_order_is_decided_in_this_method": false}, "notes_on_the_results": {"notes": ["With 2% less and more volume (steps of 0.02 in ln V), and the shape and atoms relaxed, in the same magnetic order, the pressure changes by +0.98 and −0.79 GPa, which is a bulk modulus of 44.4 GPa. Each 1% of volume changes a by 0.16%, b by 0.52% and c by 0.31%.", "The integral of the spin density's size, which is 0.11 μB per atom, changes by +3.85% when squeezed and by −10.66% when stretched. Those make no single slope, as where the spin state changes. The squeezed side alone gives a d ln m/d ln V of −1.92 and the stretched side −5.33, and neither counts as a result.", "Its elastic constants didn't settle whether the structure is mechanically stable, and these results are for it with its symmetry kept.", "The remaining notes are on the crystal's structure and ground state.", "Learned potentials relaxed some other structures of this formula and put them higher, and DFT didn't calculate them, so one may still be lower.", "The magnetic order is undecided, since a rougher run with opposed spins, which are slight within the atomic spheres, ended near or below parallel spins and wasn't followed up."]}, "run_times": {"this_property": ["Our DFT code, r²SCAN+rVV10 relaxation in a fixed cell, 8 runs (28 atoms, 132 k-points, spin-polarised): from 2.1 min (5 steps) to 8.1 min (6 steps) on 16 vCPUs, summing to 47 min."]}}